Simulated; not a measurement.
{"formula": "Ni3Cu2", "space_group": "R-3m", "property": "plasma frequency and Fermi velocity", "method": {"name": "r²SCAN", "program": "The DFT code and BoltzTraP2 26.3.1", "known_error": "In our tests on 28 metals, its plasma frequencies missed the measured ones by 13% in the median and were mostly too high, most of all in the magnets Fe and FeSn, at 1.7 and 2.6 times the measured."}, "notes": ["BoltzTraP2 interpolated the bands from 1344 irreducible k-points. The sums over the Fermi surface are at 300 K, without spin–orbit coupling. The plasma frequency is Drude's, unscreened. All electrons are taken to have one mean free path λ, which isn't calculated. Correlations that make electrons heavier are left out.", "These are the figures of the magnetic order that is given, and can change much with that order.", "The remaining notes are on the crystal's structure and ground state.", "r²SCAN can give a metal moments that are too large, or that the real one lacks, and can choose the wrong order."], "caution": "The crystal's structure or ground state is in some doubt; see the notes after the results.", "structure": {"cell": {"a": 2.483, "c": 30.483}, "sites": [["Ni", "3a", 0, 0, 0], ["Ni", "6c", 0, 0, 0.3984], ["Cu", "6c", 0, 0, 0.2009]], "relaxed_in": "r²SCAN", "starting_structure": "a calculated one from the Alexandria database"}, "values": {"plasma_frequency_eV": 5.4, "rms_fermi_velocity_1e5_m_per_s": 4.5, "resistivity_times_mean_free_path_1e-16_ohm_m2": 8.11, "lowest_plasma_frequency_eV": 4.17, "highest_plasma_frequency_eV": 5.92, "resistivity_times_mean_free_path_along_best_axis_1e-16_ohm_m2": 6.65, "resistivity_times_mean_free_path_along_worst_axis_1e-16_ohm_m2": 14.4}, "ground_state": {"method": "r²SCAN", "program": "dft", "energy_above_hull_meV_per_atom": 20, "magnetic_order": "antiferromagnetic", "kind_of_order_is_decided_in_this_method": false}, "notes_on_the_results": {"notes": ["The plasma frequency is 5.92 eV in the ab plane and 4.17 along c, with a root mean square of 5.40. On their own k-mesh, these sums have 0.60 states per eV and atom at the Fermi level.", "The resistivity times λ is 6.65 × 10⁻¹⁶ Ω m² in the ab plane and 14.4 along c, with a harmonic mean of 8.11.", "The remaining notes are on the crystal's structure and ground state.", "The magnetic order is undecided, since the lowest states are too close to rank with confidence."]}, "run_times": {"this_property": ["r²SCAN single point with band energies, 11 runs (10 atoms, 800 k-points, spin-polarised): from 15 s (bands at 80 k-points) to 40 s (bands at 336 k-points) on 16 vCPUs (AMD EPYC), summing to 5.0 min.", "BoltzTraP2, band interpolation and Boltzmann transport, 4 runs (10 atoms, 30 bands): from 14 s (256 irreducible k-points) to 26 s (1,344 irreducible k-points) on 4 vCPUs (AMD EPYC), summing to 80 s.", "Together these used 85 vCPU-minutes."]}}